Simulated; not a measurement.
{"material": "amorphous Ge₂₀Se₅₀Te₃₀", "nominal_atomic_percent": {"Ge": 20.0, "Se": 50.0, "Te": 30.0}, "how_its_cells_were_made": "A learned potential (a NEP) cooled 6 melts of about 100 atoms (starting temperature 1200 K) at 0.7 K/ps, under 0.3 GPa, and another, PET-MAD, annealed them. VASP, in r²SCAN+rVV10 without spin, then relaxed each glass's atoms and volume at 0 K. The melts were cooled under a load, which was chosen to bring six trial glasses near their measured densities. So fast a quench leaves more disorder than a real glass has, and the composition may really crystallise or unmix.", "cell": "Number 3 of 6. One cell's values scatter about the glass's.", "atoms_in_the_cell": {"Ge": 20, "Se": 50, "Te": 30}, "structure": {"method": "A learned potential's quench, last relaxed in r²SCAN+rVV10 by our DFT code.", "cubic_cell_side_angstrom": 14.885, "positions_angstrom": {"Ge": [[10.38, 11.75, 3.75], [12.02, 3.86, 2.63], [0.76, 3.34, 11.31], [13.36, 5.27, 10.56], [4.86, 1.59, 3.47], [7.92, 1.14, 3.58], [9.88, 3.81, 14.3], [14.07, 7.14, 1.62], [8.0, 7.79, 0.5], [5.2, 10.63, 10.74], [7.98, 10.41, 5.22], [11.56, 9.02, 1.62], [0.56, 0.18, 13.08], [9.34, 6.6, 11.85], [13.95, 11.9, 13.15], [10.97, 12.92, 9.81], [7.93, 11.82, 8.71], [7.56, 4.31, 13.7], [10.94, 0.47, 3.61], [6.55, 10.46, 14.11]], "Se": [[12.82, 1.62, 2.64], [10.95, 5.77, 13.4], [3.39, 2.81, 4.88], [11.12, 11.31, 1.5], [3.13, 10.54, 9.57], [6.52, 12.56, 10.48], [0.67, 1.02, 10.83], [6.34, 9.31, 1.3], [0.55, 1.9, 14.68], [9.63, 1.74, 5.12], [6.65, 2.87, 2.55], [2.64, 11.26, 6.04], [11.62, 4.86, 4.76], [12.77, 14.44, 9.62], [13.59, 7.64, 10.69], [9.8, 3.96, 1.8], [6.87, 8.39, 4.53], [10.33, 7.05, 9.72], [11.88, 13.4, 4.59], [12.97, 8.29, 3.4], [4.48, 10.42, 13.01], [9.23, 13.78, 8.42], [6.4, 8.71, 10.08], [13.82, 4.13, 12.59], [10.82, 1.74, 13.7], [14.67, 11.63, 10.88], [7.59, 5.66, 7.39], [13.85, 4.77, 1.39], [10.35, 12.7, 12.12], [7.88, 12.3, 14.53], [6.15, 0.1, 4.8], [1.0, 14.81, 4.7], [13.35, 14.13, 13.67], [0.19, 4.3, 9.21], [12.96, 8.3, 14.7], [9.8, 7.48, 2.02], [3.64, 0.52, 1.72], [6.59, 5.88, 0.34], [0.0, 9.25, 8.03], [8.06, 12.22, 3.69], [10.32, 9.99, 5.37], [11.22, 4.83, 9.58], [11.5, 10.82, 8.87], [6.5, 11.16, 6.96], [9.27, 14.84, 1.99], [0.06, 10.95, 0.25], [13.36, 4.0, 6.08], [9.34, 9.95, 9.33], [7.51, 5.21, 11.5], [2.9, 3.93, 12.11]], "Te": [[2.2, 5.93, 6.77], [1.06, 0.41, 7.18], [7.07, 14.8, 13.5], [0.27, 11.5, 6.87], [1.73, 7.57, 1.23], [6.68, 3.4, 6.43], [3.0, 6.62, 10.78], [5.89, 2.48, 13.07], [8.59, 6.67, 5.32], [1.27, 13.03, 1.15], [6.8, 2.04, 8.78], [11.36, 1.65, 9.15], [11.72, 10.64, 12.72], [8.66, 8.94, 13.1], [2.19, 9.93, 3.86], [1.18, 2.29, 3.74], [9.51, 1.18, 11.59], [4.18, 1.63, 9.46], [2.48, 13.3, 13.18], [4.43, 7.82, 8.63], [12.86, 1.57, 6.61], [3.7, 14.41, 7.71], [2.83, 5.41, 2.56], [3.09, 2.45, 14.34], [5.65, 13.86, 0.93], [3.45, 11.54, 2.07], [14.81, 7.37, 6.3], [3.94, 6.62, 4.74], [2.01, 12.83, 10.26], [0.91, 7.87, 11.99]]}}, "density": {"method": "The volume that VASP's r²SCAN+rVV10 gave after the learned potential's quench.", "known_error": "It was about 4% under the measured density in 32 chalcogenide glasses and films.", "g_per_cm3": 4.65}, "thermal_conductivity": {"method": "Calculated by the harmonic theory of Allen and Feldman, in r²SCAN+rVV10 without spin, by our plane-wave PAW DFT code. That relaxed the cell's atoms again at its volume, to 0.003 eV/Å, and found its force constants by perturbation theory, at 300 eV and Γ. They were interpolated to 4×4×4 wavevectors, with the long-ranged forces of the Born charges. A mode's diffusivity sums its couplings to the others by the heat flux, and we gave that sum's delta function a Gaussian's standard deviation of 0.34 meV, which is four spacings of the lower half of the modes. The modes have Bose–Einstein statistics, and the structure is frozen at every temperature. Anharmonicity, the long free paths of sound waves, any electrons' heat and a film's interfaces are left out.", "known_error": "It usually reads low, and it failed its check on changes. For about 35 chalcogenide glasses and films at room temperature, it gave a median of about 0.75 of the measured value, and 0.6 to 1.15 for eight in ten. Most bulk selenides read about 0.7, as did Ge₂Sb₂Te₅, the best-measured film, while one laboratory's films and two Te-rich glasses mostly read high. It followed the changes among bulk Ge–Ga–Se glasses, but among like tellurides it did worse than assuming none. Other temperatures are unchecked, and many such glasses soften or crystallise below 600 K.", "at_300_k_w_per_m_k": 0.131, "along_x_y_and_z_at_300_k_w_per_m_k": [0.126, 0.155, 0.111], "by_temperature_w_per_m_k": {"100 K": 0.121, "150 K": 0.127, "200 K": 0.129, "250 K": 0.13, "300 K": 0.131, "400 K": 0.131, "500 K": 0.132, "600 K": 0.132}}, "dielectric_response": {"method": "Perturbation theory in r²SCAN+rVV10 by our DFT code, on one shifted k-point, with the ions' part from the harmonic modes at Γ. One soft mode can dominate that part in a cell.", "known_error": "These weren't checked against measurements, and defect levels in a quenched cell's gap can inflate them. In 99 chalcogenide cells the electronic constant was a median 6% above that of a method in VASP, and the static one 9%. In this cell, the program warned that the k-points may be too few for this response.", "electronic_dielectric_constant": 9.52, "static_dielectric_constant": 16.9, "mean_born_charges_e": {"Ge": 2.45, "Se": -1.11, "Te": 0.22}}, "run_times": ["r²SCAN+rVV10 relaxation, perturbation theory with a field and Allen–Feldman sums in our DFT code (100 atoms): 2,805 s on 16 vCPUs (AMD EPYC)."]}